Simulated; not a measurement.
{"formula": "KAgRe2O8", "space_group": "C2/m", "property": "spin–orbit splittings at the band edges", "method": {"name": "r²SCAN with spin–orbit coupling", "program": "dft", "known_error": "In our tests on 11 semiconductors with no atom heavier than tellurium, r²SCAN's split-off energies were typically 5% under the measured ones (in Carrier and Wei, arXiv:cond-mat/0403409), while its gaps are usually too narrow, and its spin splittings have had only one test against measurement (Sakano et al., arXiv:1205.3005)."}, "notes": ["The bands, and so the gap, were made self-consistent with spin–orbit coupling, with no atom moved.", "The crystal has an inversion, which with time reversal keeps every level twofold, so no band's spins are split.", "Coordinates of k are in the reciprocal axes of the conventional cell.", "The remaining notes are on the crystal's structure and ground state.", "r²SCAN puts Cu's and Ag's filled d levels too high, so such a compound's gap is typically 0.8 to 1.5 eV too narrow, and can close."], "values": {"r²SCAN_gap_without_the_coupling_eV": 2.92, "r²SCAN_gap_with_the_coupling_eV": 2.86, "valence_top_at": "zone-boundary point k = (0.5, 0.5, 0)", "conduction_bottom_at": "zone-boundary point k = (0.5, 0.5, −0.5)", "valence_spin_splitting_meV": 0, "valence_spin_splitting_coefficient_α_eV_Å": 0, "conduction_spin_splitting_meV": 0, "conduction_spin_splitting_coefficient_α_eV_Å": 0}, "structure": {"cell": {"a": 10.792, "b": 5.8, "c": 6.795, "beta": 111.9}, "sites": [["K", "2a", 0, 0, 0], ["Ag", "2d", 0, 0.5, 0.5], ["Re", "4i", 0.2113, 0, 0.6837], ["O", "4i", 0.1611, 0, 0.4105], ["O", "4i", 0.3836, 0, 0.7936], ["O", "8j", 0.1452, 0.241, 0.7609]], "relaxed_in": "r²SCAN", "starting_structure": "a calculated one from the Alexandria database"}, "ground_state": {"method": "r²SCAN", "program": "dft", "energy_above_hull_meV_per_atom": 48, "magnetic_order": "none"}, "notes_on_the_results": {"notes": ["Without the coupling, neither edge is a threefold level that lies clear of the other bands, so no split-off energy is given."]}, "run_times": {"this_property": ["r²SCAN+SOC single point with band energies (12 atoms, 48 k-points, with a search for the band edges over many further k-points): 6 s on 16 vCPUs (AMD EPYC)."]}}